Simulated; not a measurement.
{"formula": "Ca2LaVN4", "space_group": "Pmn2_1", "property": "spin–orbit splittings at the band edges", "method": {"name": "r²SCAN with spin–orbit coupling", "program": "dft", "known_error": "In our tests on 11 semiconductors with no atom heavier than tellurium, r²SCAN's split-off energies were typically 5% under the measured ones (in Carrier and Wei, arXiv:cond-mat/0403409), while its gaps are usually too narrow, and its spin splittings have had only one test against measurement (Sakano et al., arXiv:1205.3005)."}, "notes": ["The bands, and so the gap, were made self-consistent with spin–orbit coupling, with no atom moved.", "Coordinates of k are in the reciprocal axes of the conventional cell.", "The remaining notes are on the crystal's structure and ground state.", "The gap in r²SCAN is typically 20 to 30% too narrow, by our tests."], "values": {"r²SCAN_gap_without_the_coupling_eV": 2.12, "r²SCAN_gap_with_the_coupling_eV": 2.11, "valence_top_at": "zone-boundary point k = (0, 0.5, 0)", "conduction_bottom_at": "zone-boundary point k = (0, 0.5, 0)", "valence_spin_splitting_meV": 0, "valence_spin_splitting_coefficient_α_eV_Å": 0.12, "conduction_spin_splitting_meV": 0, "conduction_spin_splitting_coefficient_α_eV_Å": "under 0.05"}, "structure": {"cell": {"a": 7.384, "b": 6.689, "c": 5.369}, "sites": [["Ca", "4b", 0.2435, 0.1618, 0], ["La", "2a", 0, 0.3708, 0.498], ["V", "2a", 0, 0.6851, 0.0347], ["N", "2a", 0, 0.4117, 0.979], ["N", "2a", 0, 0.6952, 0.3654], ["N", "4b", 0.2119, 0.8107, 0.9446]], "relaxed_in": "r²SCAN", "starting_structure": "a calculated one from the Alexandria database"}, "ground_state": {"method": "r²SCAN", "program": "dft", "energy_above_hull_meV_per_atom": 54, "magnetic_order": "none"}, "notes_on_the_results": {"notes": ["Without the coupling, neither edge is a threefold level that lies clear of the other bands, so no split-off energy is given.", "Spins at the valence edge: the band's two branches lie within 1 meV of each other. Near the zone-boundary point k = (0, 0.5, 0) they part by 2αk, with a linear coefficient α of 0.12 eV Å along [1 0 0] and next to nothing across it. The spins keep mostly to one axis, along [0 1 0]. Their component along it makes up 100% of their squared length, with each direction of k weighted by its splitting squared. Rashba's pattern makes up 44% of the spins' squared length, with the same weights.", "Spins at the conduction edge: the band's two branches lie within 1 meV of each other. Near the zone-boundary point k = (0, 0.5, 0) they have no splitting that is linear in k, or one with a coefficient under 0.05 eV Å. The fit gives about 0.023, which is too small to be resolved here."]}, "run_times": {"this_property": ["r²SCAN+SOC single point with band energies (16 atoms, 54 k-points, with a search for the band edges over many further k-points): 79 s on 16 vCPUs (AMD EPYC)."]}}